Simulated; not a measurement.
{"formula": "Na2ZrGe2O7", "space_group": "P-1", "property": "band gap", "method": {"name": "HSE06, without phonons or spin–orbit coupling, but for the values that name the coupling", "program": "dft"}, "structure": {"cell": {"a": 5.641, "b": 6.65, "c": 9.157, "alpha": 70.23, "beta": 89.02, "gamma": 87.21}, "sites": [["Na", "2i", 0.2255, 0.4085, 0.1192], ["Na", "2i", 0.2699, 0.1571, 0.5055], ["Zr", "2i", 0.2678, 0.8014, 0.2771], ["Ge", "2i", 0.1977, 0.5529, 0.6644], ["Ge", "2i", 0.2755, 0.8536, 0.8561], ["O", "2i", 0.0471, 0.0202, 0.7532], ["O", "2i", 0.1021, 0.504, 0.3409], ["O", "2i", 0.2149, 0.5928, 0.8493], ["O", "2i", 0.2517, 0.7906, 0.5142], ["O", "2i", 0.2793, 0.7969, 0.0545], ["O", "2i", 0.4026, 0.3504, 0.6693], ["O", "2i", 0.4461, 0.0905, 0.2301]], "relaxed_in": "r²SCAN", "starting_structure": "a calculated one from the Materials Project"}, "values": {"band_gap_eV": 5.68, "gap_type": "direct", "valence_top_at": "Γ", "conduction_bottom_at": "Γ", "least_direct_gap_eV": 5.68, "band_gap_with_spin_orbit_eV": 5.68}, "ground_state": {"method": "r²SCAN", "program": "dft", "energy_above_hull_meV_per_atom": 0, "band_gap_eV": 4.55, "magnetic_order": "none"}, "notes_on_the_results": {"notes": ["Spin–orbit coupling doesn't change the gap in r²SCAN on this structure, and so is taken not to change HSE06's."], "on_the_method": {"known_error": "In our tests on crystals other than halides to which it gave 4 to 6 eV, HSE06 missed 14 measured band gaps by 0.4 eV on average, nearly always too narrow, and 28 edges of absorption by as much, either way."}}, "run_times": {"this_property": ["HSE06 single point with band energies (24 atoms, 18 k-points, bands at 6 k-points): 20 s on 16 vCPUs (AMD EPYC).", "r²SCAN+SOC single point with band energies (24 atoms, 36 k-points, with a search for the band edges over many further k-points): 34 s on 16 vCPUs (AMD EPYC).", "Together these used 14 vCPU-minutes.", "Of these, the runs added for a study of the band edges with spin–orbit coupling (methods run: r²SCAN+SOC) used 9.1 vCPU-minutes.", "A calculation may also rest on runs that weren't added for it."]}}